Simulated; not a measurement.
{"conductor": "Ru (hcp)", "boundary": "(11-21)[1-100] symmetric tilt boundary", "disorientation_deg": 35, "guest": "Ag", "series": ["The resistance that guests add to the (11-21)[1-100] symmetric tilt boundary of Ru (hcp)", "The resistance that Ag adds to conductors' grain boundaries"], "method": "Landauer transmission at zero bias between two semi-infinite perfect crystals, from plane-wave PAW DFT in our DFT code, in r²SCAN, PBEsol and LAK (the meta-GGA of Lebeda, Aschebrock and Kümmel), all on one structure. The junction's potential comes from a slab of 77 atoms, with about 15 Å or more of each crystal, k-points that span 38 Å or more, a Gaussian smearing of 0.1 eV and no search for lower electronic states. Each crystal's potential comes from a bulk run of its own. The plane waves fade out smoothly around 450 eV in r²SCAN, 360 eV in PBEsol and 570 eV in LAK. The conductance per area, G, is averaged over the electrons' energies at 300 K, with the atoms at rest, and is summed over 712 inequivalent k-points in r²SCAN, which the program refined. With G₁ and G₂ the perfect crystals' ballistic conductances, the specific resistance is 1/G − (1/G₁ + 1/G₂)/2, a formula that takes the arriving electrons' directions to be randomised. 1 fΩ m² is 10⁻¹⁵ Ω m². Those sizes and methods are of the cell with 4.77 guests per nm². The clean boundary has the same cutoffs, in its own repeat.", "structure_found_by": "The clean boundary is flat, ordered and at 0 K. 2,897 trials on interatomic potentials, ranked by the learned potential PET-MAD, proposed its forms. r²SCAN relaxed the best in a periodic bicrystal, whose boundaries are about 13 Å apart, and this is the lowest that ended soundly, or the simplest that ties with it. It was then set between two perfect crystals at r²SCAN's lattice, which were held at the offset of that bicrystal's grains, and r²SCAN relaxed the 20 Å between them again, in a slab with about 7 Å or more of each. At 1.19 guests per nm², a learned potential proposed the guest's sites, r²SCAN relaxed 6 of them, and the lowest sound one was taken. Each denser cell starts from that site in a smaller repeat, with no new search, so it needn't be the lowest form at its coverage, and whether it would form wasn't calculated. Every cell was relaxed as a bicrystal with guests at one of its two boundaries, whose grains could part and slide, and then between perfect crystals as the clean one was. The guests are an ordered array, and not a random one. The dilute guest had no moment over 0.1 μB, so no cell has spin.", "tests": "On 15 ordered grain boundaries in 11 conductors, 25 Å of each crystal in the slab changed the resistance by at most 0.5%. Relaxing a region about 10 Å thicker around each of those boundaries changed its resistance by at most 2%. As a second code, SIESTA with TBtrans repeated 200 of our smaller ordered boundaries in PBEsol, on the same structures and by the same formula. Of those, 95 had a guest, and 183 were drawn at random. It gave no result on 2 more. Our DFT code's whole resistance differed from SIESTA's by a median 1.3%, and by at most 20%. In seven null tests, in which the guest was the host's own atom in a shaken supercell, the resistance came within 1.5% of the clean boundary's, and our margin for a real change is twice that. Without the refined run, what the guests add in the main method moved by a median 0.2% of the clean boundary's resistance, and by at most 3%, in 51 cells of 19 cases. A null test at copper's coherent twin was then 3.6% off, so without that run the margin is 7% at a boundary that reflects under a tenth.", "lab_check": "We found no usable measurement of what a known amount of an impurity adds to a boundary's resistance. On elemental metals' clean boundaries this method missed its lab check, as in earlier studies, since real polycrystals resisted up to several times as much.", "the_dilute_site": {"about": "In r²SCAN, PBEsol and RPBE, on r²SCAN's structures, scaled to each method's lattice, at a fixed length and at 0 K. A negative energy favours the boundary over the guest's lowest site in the bulk. In 20 tests, twice the area moved such an energy by about 0.04 eV on average (3 to 6% of the mean size), and by 0.2 eV at most. The lab check above isn't of these energies.", "sort": "in place of Ru", "distance_from_the_boundary's_plane_A": 0.67}, "by_coverage": [{"guests_per_nm2": 1.19, "guests'_spacing_along_their_rows_and_between_those_A": [9.4, 9.0], "doubts": ["Some of these results are doubtful; see the notes after them."], "results": {"r²SCAN": {"specific_resistance_fOhm_m2": 0.478, "conductance_per_fOhm_m2": 0.896, "perfect_crystal's_ballistic_conductance_per_fOhm_m2": 1.57, "percent_of_channels_reflected": 42.8, "program's_estimate_of_the_k_sum's_error_in_the_conductance_percent": 0.8}, "PBEsol": {"specific_resistance_fOhm_m2": 0.478, "conductance_per_fOhm_m2": 0.8939, "perfect_crystal's_ballistic_conductance_per_fOhm_m2": 1.56, "percent_of_channels_reflected": 42.7, "program's_estimate_of_the_k_sum's_error_in_the_conductance_percent": 0.8}, "LAK": {"specific_resistance_fOhm_m2": 0.482, "conductance_per_fOhm_m2": 0.8936, "perfect_crystal's_ballistic_conductance_per_fOhm_m2": 1.57, "percent_of_channels_reflected": 43.0, "program's_estimate_of_the_k_sum's_error_in_the_conductance_percent": 0.8}}, "clean_boundary's_specific_resistance_fOhm_m2": {"r²SCAN": 0.396, "PBEsol": 0.398, "LAK": 0.398}, "added_resistance_fOhm_m2": {"r²SCAN": 0.082, "PBEsol": 0.08, "LAK": 0.084}, "added_as_percent_of_the_clean": {"r²SCAN": 21, "PBEsol": 20, "LAK": 21}, "agreement": "All 3 methods with a value have it raise the resistance, by 20% to 21%.", "in_r²SCAN": {"guest's_neighbours_within_1.25_times_its_shortest_bonds_A": {"Ru": [2.61, 2.63, 2.63, 2.71, 2.71, 2.71, 2.73, 2.75, 2.77, 2.8, 2.96, 3.19, 3.26]}, "widening_over_the_clean_boundary_A": 0.02, "grains'_slide_from_the_start_A": 0.19, "largest_change_in_a_distance_under_3.5_A_from_the_start_A": 0.24, "guest's_Bader_charge_e": -0.12}, "notes_on_the_results": {"doubts": ["In r²SCAN and PBEsol and LAK this cell or the clean one lacks the second, refined self-consistent run, so their difference is less sure."]}}, {"guests_per_nm2": 2.39, "guests'_spacing_along_their_rows_and_between_those_A": [5.0, 8.3], "doubts": ["Some of these results are doubtful; see the notes after them."], "results": {"r²SCAN": {"specific_resistance_fOhm_m2": 0.51, "conductance_per_fOhm_m2": 0.8712, "perfect_crystal's_ballistic_conductance_per_fOhm_m2": 1.57, "percent_of_channels_reflected": 44.4, "program's_estimate_of_the_k_sum's_error_in_the_conductance_percent": 0.8}, "PBEsol": {"specific_resistance_fOhm_m2": 0.51, "conductance_per_fOhm_m2": 0.8691, "perfect_crystal's_ballistic_conductance_per_fOhm_m2": 1.56, "percent_of_channels_reflected": 44.3, "program's_estimate_of_the_k_sum's_error_in_the_conductance_percent": 0.8}, "LAK": {"specific_resistance_fOhm_m2": 0.515, "conductance_per_fOhm_m2": 0.8688, "perfect_crystal's_ballistic_conductance_per_fOhm_m2": 1.57, "percent_of_channels_reflected": 44.7, "program's_estimate_of_the_k_sum's_error_in_the_conductance_percent": 0.8}}, "clean_boundary's_specific_resistance_fOhm_m2": {"r²SCAN": 0.396, "PBEsol": 0.398, "LAK": 0.398}, "added_resistance_fOhm_m2": {"r²SCAN": 0.114, "PBEsol": 0.112, "LAK": 0.117}, "added_as_percent_of_the_clean": {"r²SCAN": 29, "PBEsol": 28, "LAK": 29}, "agreement": "All 3 methods with a value have it raise the resistance, by 28% to 29%.", "in_r²SCAN": {"guest's_neighbours_within_1.25_times_its_shortest_bonds_A": {"Ru": [2.59, 2.61, 2.64, 2.68, 2.69, 2.71, 2.71, 2.74, 2.78, 2.84, 2.94, 3.12]}, "widening_over_the_clean_boundary_A": 0.04, "grains'_slide_from_the_start_A": 0.12, "largest_change_in_a_distance_under_3.5_A_from_the_start_A": 0.19, "guest's_Bader_charge_e": -0.11}, "notes_on_the_results": {"doubts": ["In r²SCAN and PBEsol and LAK this cell or the clean one lacks the second, refined self-consistent run, so their difference is less sure."]}}, {"guests_per_nm2": 4.77, "guests'_spacing_along_their_rows_and_between_those_A": [4.7, 4.5], "doubts": ["Some of these results are doubtful; see the notes after them."], "results": {"r²SCAN": {"specific_resistance_fOhm_m2": 0.703, "conductance_per_fOhm_m2": 0.7469, "perfect_crystal's_ballistic_conductance_per_fOhm_m2": 1.57, "percent_of_channels_reflected": 52.5, "program's_estimate_of_the_k_sum's_error_in_the_conductance_percent": 0.8}, "PBEsol": {"specific_resistance_fOhm_m2": 0.702, "conductance_per_fOhm_m2": 0.7453, "perfect_crystal's_ballistic_conductance_per_fOhm_m2": 1.56, "percent_of_channels_reflected": 52.4, "program's_estimate_of_the_k_sum's_error_in_the_conductance_percent": 0.8}, "LAK": {"specific_resistance_fOhm_m2": 0.711, "conductance_per_fOhm_m2": 0.7428, "perfect_crystal's_ballistic_conductance_per_fOhm_m2": 1.57, "percent_of_channels_reflected": 52.8, "program's_estimate_of_the_k_sum's_error_in_the_conductance_percent": 0.7}}, "clean_boundary's_specific_resistance_fOhm_m2": {"r²SCAN": 0.396, "PBEsol": 0.398, "LAK": 0.398}, "added_resistance_fOhm_m2": {"r²SCAN": 0.307, "PBEsol": 0.305, "LAK": 0.313}, "added_as_percent_of_the_clean": {"r²SCAN": 77, "PBEsol": 77, "LAK": 79}, "agreement": "All 3 methods with a value have it raise the resistance, by 77% to 79%.", "in_r²SCAN": {"guest's_neighbours_within_1.25_times_its_shortest_bonds_A": {"Ru": [2.62, 2.64, 2.64, 2.65, 2.66, 2.68, 2.79, 2.79, 2.81, 2.86, 2.87, 2.88]}, "widening_over_the_clean_boundary_A": 0.11, "grains'_slide_from_the_start_A": 0.33, "largest_change_in_a_distance_under_3.5_A_from_the_start_A": 0.38, "guest's_Bader_charge_e": -0.13}, "notes_on_the_results": {"doubts": ["In r²SCAN and PBEsol and LAK this cell or the clean one lacks the second, refined self-consistent run, so their difference is less sure."]}}], "the_boundary": {"about": "In r²SCAN, for the clean boundary in the periodic bicrystal. A bond joins atoms within 3.24 Å. An atom is disturbed if its neighbours lie, as a root mean square, over a tenth of the shortest bond from their places in either grain.", "lattice_constants_A": [2.704, 2.704, 4.262], "energy_J_m2": 0.995, "excess_volume_A3_per_A2": 0.05, "repeat's_area_A2": 20.9, "the_boundary's_plane_is": "no mirror or glide plane", "disturbed_atoms_per_nm2": 23.9, "net_bonds_missing_per_nm2": 0.0, "shortest_distances_A": {"bicrystal": {"Ru–Ru": 2.52}, "bulk": {"Ru–Ru": 2.64}}}, "structure_at_4.77_guests_per_nm2": {"guest's_place_among_the_atoms_between_counted_from_0": 14, "repeat_in_the_plane_A": [[4.6836, 0.0, 0.0], [-2.3418, 4.4716, 0.0]], "lower_crystal": {"fills_the_heights_below_A": 2.923, "vectors_A": [[4.6836, 0.0, 0.0], [-2.3418, 4.4716, 0.0], [-2.3418, 0.4088, 1.2888]], "atoms_A": [["Ru", 0.968, 2.014, 5.823], ["Ru", 2.529, -0.018, 6.467]]}, "atoms_between_A": [["Ru", 0.965, 1.199, 3.247], ["Ru", 0.184, 3.641, 3.894], ["Ru", 3.308, 1.609, 4.535], ["Ru", 2.529, 4.05, 5.181], ["Ru", 0.968, 2.019, 5.825], ["Ru", 0.185, 4.46, 6.46], ["Ru", 3.304, 2.432, 7.119], ["Ru", 0.187, 0.398, 7.757], ["Ru", 0.969, 2.839, 8.403], ["Ru", 2.527, 0.802, 9.058], ["Ru", -1.353, 3.246, 9.667], ["Ru", 0.148, 1.233, 10.326], ["Ru", 1.005, 3.615, 10.959], ["Ru", 2.558, 1.631, 11.571], ["Ag", -1.206, 4.023, 12.346], ["Ru", -0.221, 1.687, 13.134], ["Ru", 1.287, 3.702, 13.754], ["Ru", 2.16, 1.307, 14.368], ["Ru", -1.03, 3.319, 15.036], ["Ru", -0.217, 0.884, 15.651], ["Ru", 1.335, 2.92, 16.3], ["Ru", 2.119, 0.479, 16.945], ["Ru", -0.998, 2.511, 17.583], ["Ru", 4.462, 0.067, 18.246], ["Ru", 1.339, 2.097, 18.882], ["Ru", -0.223, 4.129, 19.525], ["Ru", 3.68, 1.689, 20.172], ["Ru", 2.12, 3.721, 20.81], ["Ru", 1.34, 1.282, 21.455], ["Ru", -0.223, 3.312, 22.103], ["Ru", 3.683, 0.869, 22.746]], "upper_crystal": {"fills_the_heights_above_A": 23.07, "vectors_A": [[-4.6836, 0.0, 0.0], [2.3418, -4.4716, 0.0], [2.3418, -0.4088, 1.2888]], "atoms_A": [["Ru", 3.68, -2.376, 18.881], ["Ru", 2.119, -0.344, 19.526]]}}, "run_times": ["r²SCAN relaxation between two leads, in our DFT code (53 atoms): 9 s on one H200.", "r²SCAN relaxation of a bicrystal and its third vector, in our DFT code, 2 runs (80 to 160 atoms): 116 to 250 s each on 32 vCPUs (AMD EPYC).", "r²SCAN relaxation of a bicrystal and its third vector, in our DFT code, 2 runs (80 to 160 atoms): 14 to 18 s each on one H200.", "r²SCAN relaxation between two leads, in our DFT code, 3 runs (53 to 212 atoms): 142 to 533 s each on 32 vCPUs (AMD EPYC, Intel Xeon).", "r²SCAN transmission in our DFT code, 3 runs (77 to 308 atoms): 572 to 9,200 s each on 32 vCPUs (AMD EPYC).", "PBEsol transmission in our DFT code, 4 runs (77 to 308 atoms): 539 to 6,358 s each on 32 vCPUs (AMD EPYC, AMD EPYC 9755, Intel Xeon).", "LAK transmission in our DFT code (308 atoms): 692 s on one H100.", "r²SCAN transmission in our DFT code (77 atoms): 71 s on one H100.", "LAK transmission in our DFT code, 3 runs (77 to 154 atoms): 670 to 4,646 s each on 32 vCPUs (AMD EPYC, Intel Xeon).", "r²SCAN relaxation of a bicrystal and its third vector, in our DFT code, 2 runs (40 atoms): 38 to 99 s each on 16 vCPUs (AMD EPYC)."]}